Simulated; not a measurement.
{"formula": "LaRuGe", "space_group": "P4/nmm", "property": "shifts of the vibrations at Γ with pressure", "method": {"name": "harmonic modes at Γ, from force constants by perturbation theory in r²SCAN, in cells with 2% less and more volume, with the shape and atoms relaxed", "program": "The DFT code, with our own scripts for the modes and their slopes", "known_error": "In our only test on a metal, Sb, the slope was nearly twice the measured one, while in 14 insulators without moments, half of 62 measured slopes, all under 10 cm⁻¹ per GPa, were met within 0.4."}, "notes": ["A Grüneisen parameter is −d ln ν/d ln V, and a slope is that times the frequency over the bulk modulus, both at zero pressure and 0 K.", "In our tests, two codes' Grüneisen parameters differed by up to 0.15 for lines above 170 cm⁻¹, and mostly by up to 0.4 for those from 90 to 150, and none under 90 was compared. For a line near 90 cm⁻¹ that pressure softens fast, they were −5.9 and −4.4.", "In our tests on 20 non-magnetic metals in r²SCAN, 1.5 times the k-points along each axis changed the highest line's Grüneisen parameter by 3% or less in 18, and by 10 and 14% in the other two.", "The k-points can move a metal's low modes far: in our tests a denser mesh raised one by half in one metal, and made a large imaginary one real in another."], "caution": "Some of these results are doubtful; see the notes after them.", "values": {"highest_mode_slope_cm-1_per_GPa": 3.3, "highest_mode_gruneisen_parameter": 0.9, "least_gruneisen_parameter_of_modes_from_50_cm-1": 0.4, "modes": [{"frequency_cm-1": 92, "symmetry": "Eg", "allowed_in": "Raman", "gruneisen_parameter": 1.4, "slope_cm-1_per_GPa": 1.9, "kinetic_energy_and_motion": "La 94%"}, {"frequency_cm-1": 118, "symmetry": "Eu", "allowed_in": "infrared", "gruneisen_parameter": 0.8, "slope_cm-1_per_GPa": 1.5, "kinetic_energy_and_motion": "La 53%, Ru 40%"}, {"frequency_cm-1": 123, "symmetry": "A1g", "allowed_in": "Raman", "gruneisen_parameter": 1.2, "slope_cm-1_per_GPa": 2.2, "kinetic_energy_and_motion": "La 96%"}, {"frequency_cm-1": 128, "symmetry": "A2u", "allowed_in": "infrared", "gruneisen_parameter": 1.3, "slope_cm-1_per_GPa": 2.5, "kinetic_energy_and_motion": "La 56%, Ru 24%, Ge 20%"}, {"frequency_cm-1": 153, "symmetry": "Eg", "allowed_in": "Raman", "gruneisen_parameter": 0.4, "slope_cm-1_per_GPa": 0.9, "kinetic_energy_and_motion": "Ge 56%, Ru 39%"}, {"frequency_cm-1": 164, "symmetry": "B1g", "allowed_in": "Raman", "gruneisen_parameter": 0.8, "slope_cm-1_per_GPa": 1.9, "kinetic_energy_and_motion": "Ru 100%"}, {"frequency_cm-1": 202, "symmetry": "A1g", "allowed_in": "Raman", "gruneisen_parameter": 0.92, "slope_cm-1_per_GPa": 2.8, "kinetic_energy_and_motion": "Ge 96%"}, {"frequency_cm-1": 219, "symmetry": "A2u", "allowed_in": "infrared", "gruneisen_parameter": 0.66, "slope_cm-1_per_GPa": 2.2, "kinetic_energy_and_motion": "Ge 57%, Ru 43%; stretches Ru–Ge"}, {"frequency_cm-1": 224, "symmetry": "Eu", "allowed_in": "infrared", "gruneisen_parameter": 0.76, "slope_cm-1_per_GPa": 2.5, "kinetic_energy_and_motion": "Ge 70%, Ru 27%; stretches Ru–Ge"}, {"frequency_cm-1": 244, "symmetry": "Eg", "allowed_in": "Raman", "gruneisen_parameter": 0.9, "slope_cm-1_per_GPa": 3.3, "kinetic_energy_and_motion": "Ru 61%, Ge 39%; stretches Ru–Ge"}], "bulk_modulus_GPa": 67, "percent_change_of_axes_for_1_percent_of_volume": {"a": 0.18, "c": 0.65}}, "structure": {"origin_choice": 2, "cell": {"a": 4.338, "c": 7.078}, "sites": [["La", "2c", 0.25, 0.25, 0.3073], ["Ru", "2a", 0.75, 0.25, 0], ["Ge", "2c", 0.25, 0.25, 0.8193]], "relaxed_in": "r²SCAN", "starting_structure": "a calculated one from the Materials Project"}, "ground_state": {"method": "r²SCAN", "program": "dft", "energy_above_hull_meV_per_atom": 0, "magnetic_order": "none"}, "notes_on_the_results": {"notes": ["If it's really a metal, free electrons largely hide the infrared lines.", "A separate calculation of its harmonic spectrum, by frozen waves, found no imaginary mode at its own wavevectors."]}, "run_times": {"this_property": ["r²SCAN relaxation in a fixed cell, 7 runs (6 atoms, 640 k-points): from 5 s (2 steps) to 11 s (4 steps) on 16 vCPUs (AMD EPYC), summing to 49 s.", "r²SCAN DFPT Γ-point phonons with their ground state, 3 runs (6 atoms, 640 k-points): 88 s to 2.5 min each on 16 vCPUs (AMD EPYC), summing to 6.3 min.", "Together these used 1.9 vCPU-hours."]}}